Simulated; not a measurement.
{"formula": "ScCo", "space_group": "Cmcm", "property": "magnetic ordering temperature, exchange couplings and magnons", "method": {"name": "r²SCAN linear response, with a classical Monte Carlo", "program": "The DFT code and UppASD 6.0.2"}, "notes": ["The spins are turned slightly, with all the electrons free to relax, and the energy is mapped on E = −Σ J e·e over pairs of unit vectors, so a positive J favours parallel spins.", "The response is on a k-mesh of 700 points, with 92 empty bands and a smearing of 0.1 eV.", "The model leaves out anisotropy, which can hold a collinear order against a small gain.", "The Curie–Weiss temperature is much rougher than an ordering temperature, and can have the wrong sign where couplings compete.", "A coupling's neighbours are the number of such pairs that an atom of its first site has, on average.", "The remaining notes are on the crystal's structure and ground state.", "r²SCAN puts the magnetic metals Cr, Fe and Co too low in energy beside many of their compounds, so one that has been made can seem unstable, most of all where that element is among its competing phases.", "r²SCAN can give a metal moments that are too large, or that the real one lacks, and can choose the wrong order."], "caution": "Some of these results are doubtful; see the notes after them.", "structure": {"cell": {"a": 3.826, "b": 9.544, "c": 3.741}, "sites": [["Sc", "4c", 0, 0.1475, 0.25], ["Co", "4c", 0, 0.4406, 0.25]], "relaxed_in": "r²SCAN", "starting_structure": "a calculated one from the Alexandria database"}, "values": {"neel_temperature_K": 419, "mean_field_temperature_K": 1150, "curie_weiss_temperature_K": 844, "model_keeps_the_order": false, "magnon_bandwidth_meV": null, "mean_spins_within_spheres_μB": {"Co": 1.33}, "chief_couplings": [{"pair": "Co–Co", "distance_Å": 2.19, "neighbours": 2, "spins": "parallel", "J_meV": 117.6}, {"pair": "Co–Co", "distance_Å": 3.74, "neighbours": 2, "spins": "parallel", "J_meV": 8.0}, {"pair": "Co–Co", "distance_Å": 3.83, "neighbours": 2, "spins": "opposed", "J_meV": -9.1}, {"pair": "Co–Co", "distance_Å": 4.41, "neighbours": 4, "spins": "opposed", "J_meV": -4.7}, {"pair": "Co–Co", "distance_Å": 4.52, "neighbours": 2, "spins": "opposed", "J_meV": -3.6}, {"pair": "Co–Co", "distance_Å": 4.52, "neighbours": 2, "spins": "parallel", "J_meV": -1.0}, {"pair": "Co–Co", "distance_Å": 5.73, "neighbours": 2, "spins": "parallel", "J_meV": 4.3}]}, "ground_state": {"method": "r²SCAN", "program": "dft", "energy_above_hull_meV_per_atom": 156, "magnetic_order": "antiferromagnetic"}, "notes_on_the_results": {"notes": ["In this calculation it is a metal. The moment on Sc (0.10 μB) counts as induced, and not as a spin.", "All of one atom's couplings add up to: Co +305 meV. In such a sum each counts as positive where it favours this order. The model fades them out between 7 and 14 Å, and each sum is of the faded ones, though the chief couplings are given whole. Pairs that the crystal's symmetry relates have different couplings in this order, which no Heisenberg model on a rigid lattice would give. The couplings are therefore averaged for all but the magnons, and then add up to: Co +295 meV. In the model, parallel spins lie 39 meV per spin above this order, with the structure held.", "Cooled in UppASD, the model ends in a spiral or canted state, 1.3 meV per spin below this order. That gain is 0.9% of the cooled state's energy. In that state the Co–Co pairs at 4.52 Å that are parallel in this order have a mean cosine of −0.14, and the Co–Co pairs at 4.52 Å that are opposed in this order have a mean cosine of −0.09.", "In a classical Monte Carlo (UppASD) the cooled state orders at 419 K, against 1150 K in mean field. That state isn't the collinear order that was calculated, but is nearly level with it and has no net moment either, so its temperatures are taken for the crystal's.", "The remaining notes are on the crystal's structure and ground state.", "The crystal lies 156 meV per atom above another structure of this formula, a measured one (COD 1523971) in space group Pm-3m.", "In its magnetic order, a distortion strains the crystal by up to 0.3%, which is averaged out in the structure that is given."]}, "run_times": {"this_property": ["r²SCAN single point (8 atoms, 120 k-points, spin-polarised, light settings): 12 s on 4 vCPUs (Intel Xeon).", "r²SCAN single point with exchange couplings (8 atoms, 700 k-points, spin-polarised): 52 min on 16 vCPUs (Intel Xeon).", "UppASD, classical Heisenberg Monte Carlo temperature scan with the model's ground state and spin waves (4 spins and 652 couplings per cell, supercells of some thousands of spins): 1.9 min on 16 vCPUs (Intel Xeon).", "Together these used 14 vCPU-hours."]}}